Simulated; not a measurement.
{"formula": "Cs2CdSn", "space_group": "Cmcm", "property": "Bader charges", "method": {"name": "r²SCAN, with Bader's analysis of the density", "program": "our DFT code", "known_error": "In our tests on over 100 crystals, our DFT code's and VASP's mean charges of an element differed by 0.01 e in the median, and by about 0.3 e at most, in perchlorates, where our DFT code's match a calculation with all the electrons."}, "notes": ["A Bader charge is not an oxidation state: in a salt it's usually smaller, and in an alloy it also counts how the atoms share the space.", "Our own script averages the atoms' charges, and gives any maximum of the density on a bond between two like atoms of a non-metal or metalloid to those atoms.", "The values leave out spin–orbit coupling."], "caution": "The crystal's structure or ground state is in some doubt; see the notes after the results.", "structure": {"cell": {"a": 12.085, "b": 8.813, "c": 7.034}, "sites": [["Cs", "8g", 0.1674, 0.3516, 0.25], ["Cd", "4a", 0, 0, 0], ["Sn", "4c", 0, 0.757, 0.25]], "relaxed_in": "r²SCAN", "starting_structure": "a calculated one from the Open Quantum Materials Database"}, "values": {"mean_charges_e": {"Cs": 0.67, "Cd": -0.3, "Sn": -1.05}, "mean_basin_volumes_Å3": {"Cs": 45.4, "Cd": 40.9, "Sn": 55.7}}, "ground_state": {"method": "r²SCAN", "program": "our DFT code", "energy_above_hull_meV_per_atom": 0, "magnetic_order": "none"}, "notes_on_the_results": {"notes": ["The remaining notes are on the crystal's structure and ground state.", "In r²SCAN, a gap as narrow as this crystal's is often half the real one, or less."]}, "run_times": {"this_property": ["Our DFT code, r²SCAN single point with Bader charges (8 atoms, 120 k-points): 40 s on 4 vCPUs (Intel Xeon)."]}}